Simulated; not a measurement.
{"formula": "SrMg2Zn9", "space_group": "R-3m", "property": "plasma frequency and Fermi velocity", "method": {"name": "r²SCAN", "program": "The DFT code and BoltzTraP2 26.3.1", "known_error": "In our tests on 28 metals, its plasma frequencies missed the measured ones by 13% in the median and were mostly too high, most of all in the magnets Fe and FeSn, at 1.7 and 2.6 times the measured."}, "notes": ["BoltzTraP2 interpolated the bands from 826 irreducible k-points. The sums over the Fermi surface are at 300 K, without spin–orbit coupling. The plasma frequency is Drude's, unscreened. All electrons are taken to have one mean free path λ, which isn't calculated. Correlations that make electrons heavier are left out."], "structure": {"cell": {"a": 5.303, "c": 25.165}, "sites": [["Sr", "3a", 0, 0, 0], ["Mg", "6c", 0, 0, 0.143], ["Zn", "3b", 0, 0, 0.5], ["Zn", "6c", 0, 0, 0.3337], ["Zn", "18h", 0.1641, 0.8359, 0.2476]], "relaxed_in": "r²SCAN", "starting_structure": "a calculated one from the Alexandria database"}, "values": {"plasma_frequency_eV": 4.89, "rms_fermi_velocity_1e5_m_per_s": 7.16, "resistivity_times_mean_free_path_1e-16_ohm_m2": 16.0, "lowest_plasma_frequency_eV": 4.76, "highest_plasma_frequency_eV": 4.96, "resistivity_times_mean_free_path_along_best_axis_1e-16_ohm_m2": 15.3, "resistivity_times_mean_free_path_along_worst_axis_1e-16_ohm_m2": 17.5}, "ground_state": {"method": "r²SCAN", "program": "dft", "energy_above_hull_meV_per_atom": 15, "magnetic_order": "none"}, "notes_on_the_results": {"notes": ["The plasma frequency is 4.96 eV in the ab plane and 4.76 along c, with a root mean square of 4.89. On their own k-mesh, these sums have 0.30 states per eV and atom at the Fermi level.", "The resistivity times λ is 15.3 × 10⁻¹⁶ Ω m² in the ab plane and 17.5 along c, with a harmonic mean of 16.0."]}, "run_times": {"this_property": ["r²SCAN single point with band energies (12 atoms, 256 k-points, bands at 48 k-points): 25 s on 4 vCPUs (AMD EPYC).", "r²SCAN single point with band energies, 6 runs (12 atoms, 256 k-points): from 11 s (bands at 132 k-points) to 26 s (bands at 320 k-points) on 16 vCPUs (AMD EPYC), summing to 2.0 min.", "BoltzTraP2, band interpolation and Boltzmann transport, 4 runs (12 atoms): from 5 s (6 bands, 48 irreducible k-points) to 17 s (5 bands, 290 irreducible k-points) on 4 vCPUs (Intel Xeon), summing to 45 s.", "Together these used 37 vCPU-minutes."]}}